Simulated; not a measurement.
{"formula": "Si", "space_group": "Fd-3m", "property": "the electronic and static permittivities, Born charges and optical vibrations at Γ", "method": {"name": "the dielectric response, starting from the crystal as relaxed in PBE", "program": "our DFT code", "run_in": "PBE", "as_run": ["Our DFT code calculated the response to a field and the vibrations at Γ by perturbation theory in PBE, for the relaxed crystal. The k-mesh may be coarse for the vibrations. It wasn't refined further, since a small error in their forces would change the static permittivity by under 4%."], "by_quantity": ["birefringence: PBE, of the electrons alone, at long wavelengths; in size", "refractive index: PBE, of the electrons alone, at long wavelengths"], "in_general": "Perturbation theory gives the electronic permittivity and, except in most magnets, the Born charges. Where it can't take the ground state's functional, another stands in. Harmonic vibrations give the ions' part. Against measurements, r²SCAN's electronic permittivity was typically 5% off (HSE06's 2%), at worst 31% high or 66% low, and the top frequency 3%. Across 120 crystals, r²SCAN's static permittivity was typically 4% off below 20, and 21% above. Our DFT code gives the electrons' response and force constants. A repeat uses VASP. Our own scripts take slopes where runs give only forces or Berry phases, impose symmetry and sum rules, find the modes, and apply Gonze and Lee's formulas."}, "notes": ["Our DFT code calculated the response to a field and the vibrations at Γ by perturbation theory in PBE, for the relaxed crystal. The k-mesh may be coarse for the vibrations. It wasn't refined further, since a small error in their forces would change the static permittivity by under 4%.", "The Born charges are zero by symmetry."], "values": {"electronic_permittivity": 12.98, "static_permittivity": 13.0, "refractive_index": 3.603, "birefringence": 0, "lowest_optical_vibration_at_Γ_in_cm⁻¹": 503, "highest_vibration_at_Γ_without_the_longitudinal_shift_in_cm⁻¹": 503, "highest_vibration_at_Γ_with_the_longitudinal_shift_in_cm⁻¹": 503}, "structure": {"origin_choice": 2, "cell": {"a": 5.47}, "sites": [["Si", "8a", 0.125, 0.125, 0.125]], "relaxed_in": "PBE", "starting_structure": "a measured one from the Crystallography Open Database"}, "notes_on_the_results": {"notes": ["Electronic permittivity ε∞, with the ions held: 12.98. Well below the gap and above the vibrations, the mean gives a refractive index of 3.603.", "No vibration is polar, so the static permittivity is the same.", "Optical vibrations at Γ in cm⁻¹: 503 (×3)."]}, "run_times": {"this_calculation": ["Our DFT code, PBE DFPT Γ-point phonons, permittivity and Born charges with their ground state (2 atoms, 7×7×7 k-mesh, 8×8×8 k-mesh for the field's response in a reduced basis): 3 s on 4 vCPUs (Intel Xeon)."]}}